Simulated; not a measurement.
{"formula": "K2NpMoO6", "space_group": "I4/mmm", "property": "magnetic ground state among collinear orders", "method": {"name": "r²SCAN+U (U = 1 eV on Np and 2.7 eV on Mo)", "program": "dft", "known_error": "Our tests don't give its error for the magnetic order of a compound of Np or Pu, and it can choose the wrong order, or give one to a crystal that really has none."}, "notes": ["The moments are spins alone, and a site's is that within a sphere whose radius is about 0.4 of its atom's shortest bond. That holds only a third to three quarters of a 4d or 5d ion's spin.", "A label such as O1 counts that element's sites, in the structure's order.", "The values with spin–orbit coupling rest on a further run, with no atom moved and the spins started along c. All the others leave it out. A small change in an actinide's spin doesn't show that the coupling matters little.", "The moments on neptunium are the spins alone, without the orbital moment, which opposes the spin and is usually as large or larger. The real moments on neptunium, and their order, may be quite different, or they may vanish.", "The gap in r²SCAN+U may be too narrow, but a U on Mo or W can also open a gap in a crystal that is really a metal.", "With a U, an order of the d orbitals can distort a crystal far more than it really does."], "caution": "Some of these results are doubtful; see the notes after them.", "values": {"magnetic_order": "antiferromagnetic", "kind_of_order_is_decided_in_this_method": true, "net_moment_μB_per_formula_unit": 0.0, "site_moments_μB": {"Np": [0.93, -0.93], "Mo": [1.01, -1.01], "O1": [0.05, -0.05]}, "with_spin_orbit": {"sizes_of_spin_moments_μB": {"Np": 0.86, "Mo": 1.0}}, "without_it_on_the_same_k_points": {"sizes_of_spin_moments_μB": {"Np": 0.93, "Mo": 1.01}}, "list_of_orders": [{"order": "spins opposed in 1/3 of the Mo–Np pairs at 4.11 Å", "energy_meV_per_magnetic_atom": -1.8}, {"order": "the ground state's order (spins opposed in 2/3 of the Mo–Np pairs at 4.11 Å)", "energy_meV_per_magnetic_atom": -1.1}, {"order": "parallel spins (1.3 μB on Np)", "energy_meV_per_magnetic_atom": 0}, {"order": "spins opposed in half of the Mo–Np pairs at 4.11 Å", "energy_meV_per_magnetic_atom": 7.4}, {"order": "Mo opposed to Np (spins opposed in all of the Mo–Np pairs at 4.11 Å) (0.7 μB on Np)", "energy_meV_per_magnetic_atom": 13.6}]}, "structure": {"cell": {"a": 5.806, "c": 8.22}, "sites": [["K", "4d", 0, 0.5, 0.25], ["Np", "2a", 0, 0, 0], ["Mo", "2b", 0, 0, 0.5], ["O", "4e", 0, 0, 0.2452], ["O", "8h", 0.2567, 0.2567, 0]], "relaxed_in": "r²SCAN+U (U = 1 eV on Np and 2.7 eV on Mo)", "starting_structure": "a calculated one from the Alexandria database"}, "ground_state": {"method": "r²SCAN+U", "program": "dft", "energy_above_hull_meV_per_atom": 168}, "notes_on_the_results": {"notes": ["By their coarse meshes of k-points, the list's energies can be several meV off.", "The crystal's structure is within 0.1 Å of space group Fm-3m.", "The crystal's relaxation began in space group Fm-3m with 10 atoms in the primitive cell, and didn't keep that symmetry.", "Spins are opposed in 2/3 of the Mo–Np pairs at 4.11 Å and in 2/3 of the Mo–Mo pairs at 5.81 Å. The spins form alternating (100) layers, 2.9 Å apart. In the usual cubic axes of the undistorted crystal, they are (110) layers. The pairs that O bridges at over 140° are Mo–O–Np at 4.11 Å (180°), 2/3 opposed.", "This is the lowest state found from eight collinear starts. The list's distances and energies, per Np or Mo atom, are from rougher runs with fewer k-points, on the structure relaxed from parallel spins. With the two compared states relaxed and with the full k-points, this state lies 2.1 meV per Np or Mo atom below parallel spins. The order that is lowest in the list has no final run to set against this one, so the pattern of the opposed spins is in doubt. The list leaves out further states, from +4.1 up. In the list, the state at 0 is a metal.", "The electrons with a U may settle in several states, and this is the lowest that a search found in this cell. The orbitals with a U have less symmetry than the starting structure, and the atoms were free to follow. A run that starts from free atoms' orbitals, with high parallel spins, ends instead in a metal. That lies 7 meV per atom above the lowest state that a search of the orbitals finds, with both on a starting guess that a learned potential had relaxed and DFT hadn't."]}}